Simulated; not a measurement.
{"formula": "Sr3Mg7Ga4", "space_group": "C2/m", "property": "Bader charges", "method": {"name": "r²SCAN, with Bader's analysis of the density", "program": "our DFT code", "known_error": "In our tests on over 100 crystals, our DFT code's and VASP's mean charges of an element differed by 0.01 e in the median, and by about 0.3 e at most, in perchlorates, where our DFT code's match a calculation with all the electrons."}, "notes": ["Sites are numbered by element in the order of the structure's list, and are given only where an element's atoms differ by 0.05 e or more.", "A Bader charge is not an oxidation state: in a salt it's usually smaller, and in an alloy it also counts how the atoms share the space.", "Our own script averages the atoms' charges, and gives any maximum of the density on a bond between two like atoms of a non-metal or metalloid to those atoms.", "Electrons between the atoms, as in an electride, count as an atom's unless the density has a maximum there."], "values": {"mean_charges_e": {"Sr": 1.28, "Mg": 1.07, "Ga": -2.83}, "charges_of_unlike_sites_e": {"Sr1": 1.35, "Sr2": 1.25, "Mg1": 0.61, "Mg2": 1.13, "Mg3": 1.27, "Mg4": 1.04, "Ga1": -2.91, "Ga2": -2.76}, "mean_basin_volumes_Å3": {"Sr": 21.3, "Mg": 12.9, "Ga": 49.4}}, "structure": {"cell": {"a": 17.438, "b": 4.641, "c": 10.755, "beta": 126.08}, "sites": [["Sr", "2a", 0, 0, 0], ["Sr", "4i", 0.304, 0, 0.2951], ["Mg", "2c", 0, 0, 0.5], ["Mg", "4i", 0.1639, 0, 0.4222], ["Mg", "4i", 0.3218, 0, 0.9841], ["Mg", "4i", 0.4923, 0, 0.7079], ["Ga", "4i", 0.1156, 0, 0.8299], ["Ga", "4i", 0.3378, 0, 0.7283]], "relaxed_in": "r²SCAN", "starting_structure": "a calculated one from the Alexandria database"}, "ground_state": {"method": "r²SCAN", "program": "our DFT code", "energy_above_hull_meV_per_atom": 18, "magnetic_order": "none"}, "run_times": {"this_property": ["Our DFT code, r²SCAN single point with Bader charges (14 atoms, 288 k-points): 20 s on 16 vCPUs (AMD EPYC)."]}}